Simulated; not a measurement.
{"formula": "Cs2SnTe3O12", "space_group": "R-3m", "property": "spin–orbit splittings at the band edges", "method": {"name": "r²SCAN with spin–orbit coupling", "program": "dft", "known_error": "In our tests on 11 semiconductors with no atom heavier than tellurium, r²SCAN's split-off energies were typically 5% under the measured ones (in Carrier and Wei, arXiv:cond-mat/0403409), while its gaps are usually too narrow, and its spin splittings have had only one test against measurement (Sakano et al., arXiv:1205.3005)."}, "notes": ["The bands, and so the gap, were made self-consistent with spin–orbit coupling, with no atom moved.", "The crystal has an inversion, which with time reversal keeps every level twofold, so no band's spins are split.", "Coordinates of k are in the reciprocal axes of the conventional cell.", "The remaining notes are on the crystal's structure and ground state.", "The gap of an oxide of Zn, Cd, In or tetravalent Sn in r²SCAN is often half the real one."], "structure": {"cell": {"a": 7.264, "c": 17.749}, "sites": [["Cs", "6c", 0, 0, 0.3751], ["Sn", "3a", 0, 0, 0], ["Te", "9d", 0.5, 0, 0.5], ["O", "18h", 0.1301, 0.8699, 0.1877], ["O", "18h", 0.1363, 0.8637, 0.9369]], "relaxed_in": "r²SCAN", "starting_structure": "a guess, made by putting other elements into another crystal's structure, and relaxing or resizing it with learned potentials"}, "values": {"r²SCAN_gap_without_the_coupling_eV": 1.6, "r²SCAN_gap_with_the_coupling_eV": 1.61, "valence_top_at": "near k = (0.28, 0, 1.28)", "conduction_bottom_at": "Γ", "valence_spin_splitting_meV": 0, "valence_spin_splitting_coefficient_α_eV_Å": 0, "conduction_spin_splitting_meV": 0, "conduction_spin_splitting_coefficient_α_eV_Å": 0}, "ground_state": {"method": "r²SCAN", "program": "dft", "energy_above_hull_meV_per_atom": 0, "magnetic_order": "none"}, "notes_on_the_results": {"notes": ["Without the coupling, neither edge is a threefold level that lies clear of the other bands, so no split-off energy is given."]}, "run_times": {"this_property": ["r²SCAN+SOC single point with band energies (18 atoms, 50 k-points, with a search for the band edges over many further k-points): 26 s on 16 vCPUs (Intel Xeon)."]}}